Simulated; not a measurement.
{"formula": "CuInSe2", "space_group": "I-42d", "property": "thermal expansion", "method": {"name": "the quasi-harmonic approximation to first order (Grüneisen's relation), by finite displacements in r²SCAN", "program": "The DFT code for the forces and stresses, with our own scripts for the phonons and their sums", "known_error": "In our test of r²SCAN on 24 metals, mostly elements, the mean coefficient near 300 K was typically 10% from the measured one, and nine in ten were within 27%, while along an axis r²SCAN and PBEsol differed by up to 7 × 10⁻⁶/K in seven metals, and by 17 in a layered one."}, "notes": ["The phonons are frozen waves at 3 special wavevectors, in supercells of up to 32 atoms, with the crystal pulled and pushed by up to 0.8%.", "The modes and the stiffness are kept as at 0 K, so above 300 K a real crystal's coefficient usually rises further than these do.", "The full quasi-harmonic approximation, which lets the crystal soften as it swells, is no surer than the first order. Here the full approximation takes each frequency as a straight line in the strain. In our test on seven cubic crystals, a fifth to a third of its rise over the first-order value came from that simplification.", "The listed modes are at the volume of 0 K, and their Grüneisen parameters are for pressure from all sides. A single mode's is less sure than a group's, above all at a low frequency.", "In a metal the axes are much less sure than their mean.", "Left out are defects, melting and other changes of phase, and any anharmonicity beyond the modes' shift with strain.", "A mean coefficient is over the directions, and at one temperature unless a range is named. The bulk moduli are Reuss's bound. Those at 0 and 300 K are the static lattice's at those temperatures' volumes, so they have only the softening that comes from swelling. The modes are grouped by frequency, and their Grüneisen parameters are weighted by heat capacity. Those, the thermal pressures and any compliances are at the volume of 0 K with zero-point motion, and the mean coefficient is the thermal pressure over three times the modulus there.", "Wavevectors q are in the reciprocal axes of the conventional cell.", "The remaining notes are on the crystal's structure and ground state.", "r²SCAN puts Cu's and Ag's filled d levels too high, so such a compound's gap is typically 0.6 to 1.1 eV too narrow, and can close."], "values": {"mean_linear_expansion_at_300_K_1e-6_per_K": 8.8, "expansion_by_axis_at_300_K_1e-6_per_K": {"a": 8.4, "b": 8.4, "c": 9.7}, "thermal_pressure_by_axis_at_300_K_MPa_per_K": {"a": 1.6, "b": 1.6, "c": 1.6}, "compliances_at_0_K_per_TPa": {"S11 + S12": 15.7, "S13": -10.2, "S33": 25.7}, "mean_linear_expansion_by_temperature_1e-6_per_K": {"100 K": 5.1, "200 K": 8.1, "300 K": 8.8, "400 K": 9.1, "500 K": 9.3, "700 K": 9.4, "1000 K": 9.5, "1300 K": 9.5}, "mean_linear_expansion_from_300_to_1000_K_1e-6_per_K": 9.3, "fully_quasi_harmonic_expansion_at_300_K_1e-6_per_K": 9.4, "mean_gruneisen_parameter_at_300_K": 0.99, "mean_frequency_by_third_of_the_modes_cm-1": {"lowest": 57, "middle": 148, "highest": 199}, "gruneisen_parameter_by_third_of_the_modes": {"lowest": -0.7, "middle": 2.0, "highest": 1.7}, "part_of_mean_expansion_by_third_of_the_modes_1e-6_per_K": {"lowest": -2.1, "middle": 5.9, "highest": 5.0}, "thermal_pressure_at_300_K_MPa_per_K": 1.6, "zero_point_swelling_percent_of_volume": 0.41, "volume_at_300_K_Å3_per_atom": 24.79, "density_at_300_K_g_per_cm3": 5.63, "static_bulk_modulus_GPa": 61, "bulk_modulus_at_0_K_GPa": 60, "bulk_modulus_at_300_K_GPa": 59, "heat_capacity_at_constant_pressure_at_300_K_J_per_K_mol_atoms": 24.1, "specific_heat_at_300_K_J_per_g_K": 0.287, "calculated_wavevectors": [{"at": "q = (1/4, 1/4, 1/2)", "percent_of_zone": 50.0, "modes_as_cm-1_and_gruneisen_parameter": [[36, -1.1], [36, -1.1], [54, -1.3], [55, -1.2], [57, -1.2], [69, -0.2], [70, -0.2], [75, -0.1], [96, 1.3], [127, 1.8], [130, 2.0], [133, 2.0], [171, 2.11], [172, 2.31], [176, 2.32], [178, 2.61], [179, 2.7], [182, 2.17], [199, 1.48], [201, 1.54], [203, 1.53], [205, 1.59], [212, 1.53], [215, 1.36]]}, {"at": "q = (1/4, 1/4, 0)", "percent_of_zone": 25.0, "modes_as_cm-1_and_gruneisen_parameter": [[30, -0.9], [44, -0.1], [54, -1.1], [57, -0.9], [58, -1.2], [70, -0.1], [72, -0.1], [75, 1.3], [76, -0.1], [129, 1.9], [131, 1.9], [141, 2.1], [169, 2.1], [171, 2.25], [177, 1.53], [178, 2.6], [178, 2.9], [181, 2.43], [198, 1.5], [200, 1.49], [203, 1.59], [205, 1.69], [213, 1.6], [216, 1.38]]}, {"at": "q = (1/4, 1/4, 1)", "percent_of_zone": 25.0, "modes_as_cm-1_and_gruneisen_parameter": [[48, -1.1], [48, -1.1], [53, -0.4], [53, -0.4], [59, -0.8], [59, -0.8], [68, -0.5], [68, -0.5], [115, 1.4], [115, 1.4], [130, 2.1], [130, 2.1], [172, 2.26], [172, 2.26], [179, 2.57], [179, 2.57], [181, 2.44], [181, 2.44], [201, 1.54], [201, 1.54], [204, 1.44], [204, 1.44], [213, 1.41], [213, 1.41]]}]}, "measured": ["The measured bulk modulus is 72 GPa, by high-pressure x-ray diffraction (Tinoco et al., Physica Status Solidi (b), 1996).", "Measured: bulk modulus 75 GPa.", "Measured: bulk modulus 48 GPa (chalcopyrite).", "Measured: density 5.77 g/cm³ (chalcopyrite).", "Measured: density 5.75 g/cm³.", "Measured: linear thermal expansion coefficient 6.6 10⁻⁶/K.", "Measured: linear thermal expansion coefficient 9.15 10⁻⁶/K (in the basal plane, 300 K, powder X-ray diffraction).", "Measured: linear thermal expansion coefficient 7.89 10⁻⁶/K (along c, 273 K).", "Measured: linear thermal expansion coefficient 6.6 10⁻⁶/K (chalcopyrite, 300 K).", "Measured: volume 24.26 Å³/atom (diffraction).", "Measured: volume 24.30 Å³/atom (293 K, diffraction)."], "structure": {"cell": {"a": 5.803, "c": 11.67}, "sites": [["Cu", "4a", 0, 0, 0], ["In", "4b", 0, 0, 0.5], ["Se", "8d", 0.2205, 0.25, 0.125]], "relaxed_in": "r²SCAN", "starting_structure": "a measured one from the Crystallography Open Database"}, "ground_state": {"method": "r²SCAN", "program": "dft", "energy_above_hull_meV_per_atom": 0, "magnetic_order": "none"}, "notes_on_the_results": {"notes": ["As a check, a set that samples the zone more coarsely (2 special wavevectors, in supercells of up to 16 atoms) gives a mean coefficient of 8.6 × 10⁻⁶/K and a mean Grüneisen parameter of 0.97. Along an axis the two sets' coefficients differ by up to 0.3 × 10⁻⁶/K. Both sets were chosen by the learned potentials PET-OMAD and PET-MAD, which give 7.7 and 7.1 × 10⁻⁶/K for the mean coefficient, on structures that the potentials relaxed and DFT didn't.", "In the coarser set of wavevectors, the Grüneisen parameters of the groups of modes differ by up to 0.20, and their mean frequencies by up to 2%.", "Modes with a negative Grüneisen parameter cancel 20% of what the rest adds to the mean coefficient. In the coarser set that share is 23%.", "In DFT the crystal has no imaginary mode at the wavevectors that were calculated for these numbers, near the volume that zero-point motion gives it. The electrons are smeared by 0.25 eV, which can hide an instability that comes from states near the Fermi level. The crystal is stable throughout the zone in the learned potentials PET-OMAD, PET-MAD and PET-OMat, on structures that the potentials relaxed and DFT didn't.", "A separate calculation of its harmonic spectrum, by frozen waves, found no imaginary mode at its own wavevectors."]}, "run_times": {"this_property": ["The learned potential PET-OMAD, relaxation, and quasi-harmonic phonons in supercells (8-atom unit cell): 2.6 min on 4 vCPUs (AMD EPYC).", "The learned potential PET-MAD, relaxation, and quasi-harmonic phonons in supercells (8-atom unit cell): 3.9 min on 4 vCPUs (AMD EPYC).", "The learned potential PET-OMat, relaxation, and quasi-harmonic phonons in supercells (8-atom unit cell): 2.7 min on 4 vCPUs (AMD EPYC).", "r²SCAN single point, 12 runs (8 atoms, 432 k-points): 29 to 33 s each on 4 vCPUs (AMD EPYC), summing to 6.2 min.", "r²SCAN single point, 160 runs: from 11 s (16 atoms, 64 k-points) to 61 s (32 atoms, 36 k-points) on 16 vCPUs (AMD EPYC), summing to 92 min.", "Together these used 26 vCPU-hours."]}}